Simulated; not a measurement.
{"material": "amorphous Nb₀.₇Ti₀.₃O₂.₃₅ on InGaAs₂", "family": "amorphous insulators on silicon, germanium and other cubic channels", "design": {"channel": "InGaAs2", "host": "Nb", "guest": "Ti", "share": 0.3, "nitrogen": 0}, "what": "band alignment of amorphous Nb₀.₇Ti₀.₃O₂.₃₅ and InGaAs₂(001), as the mean of 10 stacks", "method": "A stack is periodic, with two abrupt interfaces on InGaAs₂(001), and has no native oxide, interlayer, hydrogen or fixed charge. Both of the channel's faces end in Ga and In. The insulator has just enough extra anions to take the electrons of the faces' cut bonds. The channel is an unstrained, ordered cell of eight atoms, and not a random alloy. The insulator was melted and quenched between the faces by the learned potential PET-MAD, with every mass set to 25 u, under restraints that keep the channel whole, its back bonds free of anions, the anions apart and the film unpolarised. Then r²SCAN relaxed it for up to about eight steps at one k-point, with the channel's inner planes held, and lined up the two sides by the potentials at their atoms. The insulator's edges are medians over 6 cells of the glass alone, which PET-MAD quenched and r²SCAN relaxed. They are from PBE0 with 1/ε∞ of exact exchange, in one snapshot of PET-MAD's zero-point and 300 K vibrations. The channel's edges are HSE06's at r²SCAN's lattice, with the valence edge raised as spin–orbit coupling raises r²SCAN's. The code is our DFT code, but for the channel's lattice and spin–orbit shift and the glass's ε∞, which are VASP's. The optical permittivity is from r²SCAN in VASP.", "check_against_measurements": {"summary": "This method failed its check, against internal photoemission from one group on 12 channels and photoemission from seven groups on silicon. Between channels, a change in the insulator's conduction edge over the channel's valence edge was 0.68 eV off (root mean square), where 0.5 was allowed and predicting no change gives 0.70. A change of insulator was 0.69 eV off for electrons, against 0.64, and 0.87 for holes, against 0.92. Without silica, both were about twice as far off as predicting no change. Against internal photoemission, the conduction edges of insulators other than silica lay 0.5 eV too low on silicon, on average, and 0.5 eV too high on germanium. Barriers for holes were 0.7 eV too high on average, and Al₂O₃'s and HfO₂'s on silicon 0.9 to 2.3 eV too high. Nine of the alloy channels weren't compared, SiGe among them. The channel's gap, which the barrier for electrons subtracts, is unchecked, as are the density, the permittivity and the bonds.", "properties": {}}, "caveats": ["The potential feels no long-range field, and it sets where the ions near the interface end up, and so the interface's dipole. Melting eight pairs again in r²SCAN moved their mean barriers by up to 0.7 eV, and the standard errors leave that out.", "A stack has a gap if r²SCAN gives it over 0.3 eV at its one k-point. The others are averaged in, and the mean is unsound if they are the majority.", "By our own rule, a cell is partly crystallised if its cations' strongest Bragg peak is over half a perfect crystal's. Glassy ones have 0.15 to 0.4 of it, and some lie between.", "The hybrid's gaps of these glasses can miss those of real films by about 2 eV either way. Silica's is 9.9 eV against a measured 8.9 (Afanas'ev and Stesmans, 2000)."], "percent_of_stacks_with_a_gap": 100.0, "channel_gap_ev": 0.52, "values": {"electron_barrier_ev": 1.396, "hole_barrier_ev": 3.396, "insulator_gap_ev": 5.312, "density_g_cm3": 3.106, "optical_permittivity": 3.547}, "standard_errors_of_sampling": {"electron_barrier_ev": 0.137, "hole_barrier_ev": 0.132, "insulator_gap_ev": 0.183, "density_g_cm3": 0.115, "optical_permittivity": 0.143}, "standard_deviation_between_stacks_ev": 0.293, "with_the_glass_edges_from": {"r2scan": {"electron_barrier_ev": 0.659, "hole_barrier_ev": 2.278}, "hse06": {"electron_barrier_ev": 1.014, "hole_barrier_ev": 2.971}, "dielectric_dependent_pbe0_at_rest": {"electron_barrier_ev": 1.422, "hole_barrier_ev": 3.57}}, "partly_crystallised_but_counted_with_the_rest": {"stacks": "0 of 10", "cells_of_the_glass": "0 of 6"}, "definitions": "The barrier for holes is the channel's valence edge less the insulator's, and that for electrons is the insulator's conduction edge less the channel's. By our own rule, the glass's valence edge passes over one filled level for every 20 anions, which in oxides usually puts it 0.2 to 0.7 eV under the highest, and with nitrogen can put it further. Its conduction edge passes over up to as many empty levels that are spread over fewer than ten atoms.", "run_times": ["r²SCAN and HSE06 on the channel's crystal in our DFT code (8 atoms): 279 s on 16 vCPUs (AMD EPYC).", "melt, quench and vibrations of the glass with PET-MAD, 6 runs (104 atoms): 1,770 to 3,631 s each on 4 vCPUs (AMD EPYC).", "r²SCAN relaxation of the glass in our DFT code, 6 runs (104 atoms): 393 to 1,127 s each on 16 vCPUs (AMD EPYC, Intel Xeon).", "levels of the glass in our DFT code, once with HSE06 and twice with dielectric-dependent PBE0, 6 runs (104 atoms): 400 to 1,163 s each on 16 vCPUs (AMD EPYC, Intel Xeon).", "melt and quench of the insulator on the channel with PET-MAD, 10 runs (234 atoms): 560 to 1,214 s each on 16 vCPUs (AMD EPYC, Intel Xeon).", "r²SCAN relaxation of the stack in our DFT code, 10 runs (234 atoms): 339 to 1,040 s each on 16 vCPUs (AMD EPYC, Intel Xeon)."]}